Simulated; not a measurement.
{"formula": "Ti2Cu2Au", "space_group": "P4/mbm", "property": "optical response and colour of a metal", "method": {"name": "r²SCAN", "program": "dft", "known_error": "In our tests on 21 metals, its reflectance near 633 nm missed the measured one by 4 percentage points in the median, but by 19 to 28 in copper, TiN and AuAl₂, and in an earlier test by 38 in VN."}, "notes": ["The spectrum is that of independent particles, without local fields or spin–orbit coupling. The free electrons' damping isn't calculated, but taken as 0.1 eV. The transitions between bands are smeared by 0.1 eV, and their lifetimes, which would smooth peaks and dips, are left out.", "A reflectance is a flat surface's at normal incidence, and the colour is that of its mirror reflection in daylight. They and ε are means over polarisations. The film is free-standing and has that mean ε, and the sunlight is AM1.5G. The sphere is far smaller than the wavelength, and a value for a range is a mean over photon energy.", "r²SCAN puts the filled d bands of Cu and Au too high, so any transitions from them begin too low, in a true metal by some tenths of an eV.", "The lowest plasmon is taken as the first energy at which ε₁ rises through zero with an ε₂ under 2, or under 5 if that zero is sharp. The strongest peak of energy loss can lie far higher. Over 8 eV ε₁ often grazes zero, so the plasmon can be many eV wide, and another zero could have counted. Its energy hasn't been tested against measurement."], "structure": {"cell": {"a": 6.695, "c": 3.288}, "sites": [["Ti", "4g", 0.1692, 0.6692, 0], ["Cu", "4h", 0.3728, 0.8728, 0.5], ["Au", "2b", 0, 0, 0.5]], "relaxed_in": "r²SCAN", "starting_structure": "a calculated one from the Alexandria database"}, "values": {"unscreened_plasma_energy_of_free_electrons_eV": 3.38, "least_unscreened_plasma_energy_over_polarisations_eV": 2.15, "polarisation_of_plasmon_and_onset": "along c", "lowest_plasmon_eV": 13.46, "interband_onset_eV": null, "reflectance_percent": {"450 nm": 51, "550 nm": 57, "633 nm": 56, "650 nm": 56}, "permittivity_at_633_nm": {"ε1": 3.1, "ε2": 26}, "interband_ε2": {"0.5 eV": 37, "0.75 eV": 24, "1 eV": 24, "1.25 eV": 28, "1.5 eV": 27, "2 eV": 25, "3 eV": 12, "5 eV": 9.6}, "colour_CIELAB": {"L*": 80, "a*": -4, "b*": 5, "C*": 6}, "sunlight_absorbed_by_an_opaque_piece_percent": 45, "daylight_through_a_10_nm_film_percent": 19, "width_of_hyperbolic_range_eV": 0.0, "absorption_of_a_small_sphere_in_water_um2_per_um3": {"400 to 700 nm": 14, "700 to 1350 nm": 4.5}, "mean_interband_ε2_from_800_to_2500_nm": 27}, "ground_state": {"method": "r²SCAN", "program": "dft", "energy_above_hull_meV_per_atom": 81, "magnetic_order": "none"}, "notes_on_the_results": {"notes": ["The free electrons' plasma energy is 3.38 eV (2.2 across c and 5.0 along c). The plasmon is given for light polarised along c, where the crystal conducts best. That polarisation's ε₁ first rises through zero at 1.19 eV, but with an ε₂ of 17 that is too damped to count as a plasmon. The lowest zero that is sharp, or has little loss, is the plasmon at 13.46 eV.", "Up to 8 eV, the mean ε₂ of the transitions between bands has a local peak of 28 at 1.3 eV. For light polarised along c, the ε₂ of the transitions between bands is already over 1 at 0.3 eV, the lowest energy that is looked at, so no onset is given. A clear window, in which it stays under 1 just above the plasmon, is looked for only where the plasmon lies under 5 eV.", "At 633 nm, by axis, ε is −0.39 + 28i across c and 10 + 20i along c. Depending on the polarisation, it reflects 59% across c and 48% along c, a contrast of 11 points.", "The absorption of a small sphere of it in water has no strong, clear peak between 0.5 and 5 eV, but rises to 56 μm² per μm³ by 5 eV. The sphere's plasmon needs ε₁ near −3.5 and a small ε₂.", "From 0.34 eV to 1.19 eV, ε₁ is negative for one polarisation and positive for another, and that is the widest of several such stretches. But to count as hyperbolic it has to be larger in size than ε₂ in both, and no such range is 0.05 eV wide. Within that stretch it comes nearest at 0.87 eV, where ε is 20 + 26i across c and −13 + 17i along c."]}, "run_times": {"this_property": ["r²SCAN single point with independent-particle optics (10 atoms, 400 k-points, 200-point k-mesh for the optics, 150 bands, k·p interpolation between the k-points): 2.3 min on 4 vCPUs (Intel Xeon)."]}}